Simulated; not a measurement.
{"formula": "BaSn2S5", "space_group": "Pccn", "property": "lattice thermal conductivity", "of": {"temperature_K": 600}, "method": {"name": "the phonons' Boltzmann equation with three-phonon, four-phonon and isotope scattering, and wave-like tunnelling between branches, on forces from r²SCAN+rVV10", "program": "The DFT code, phono3py 4.13 and FourPhonon 1.3, with our own scripts for the force constants", "known_error": "In our test of r²SCAN near 300 K on 7 crystals with such strongly damped phonons, it was typically a factor of 1.4 from the measured value, and mostly too low."}, "notes": ["The conductivity is a mean over directions, for the perfect lattice as it is at 0 K, whether or not that survives to this temperature.", "The force constants were fitted to the forces in 46 randomly displaced supercells, with Born charges found by perturbation theory with r²SCAN.", "The strongest bonds set the cubic forces' share, which says little of a loosely held atom.", "The carriers' medians are weighted by the heat that each mode carries, and that of the free path needn't be the product of the other two. These medians follow whichever modes still carry the heat, so more scattering can raise them.", "The carriers' speed along a direction is only its part that way, and the figures that name no direction are of the mean.", "Branches are counted from the lowest at each wavevector.", "The phonons' mesh has 175 wavevectors, and a listed mode's share of the heat is that of all its equivalent wavevectors together. The modes nearest Γ also stand for the longer waves that the mesh misses, so their shares, and those of the lowest frequencies, depend on the mesh.", "Tunnelling between branches is in the conductivity, and is left out of the shares of the heat and of the medians.", "An element's sites are numbered in the order in which the structure lists them.", "Wavevectors q are in the reciprocal axes of the conventional cell.", "The values leave out spin–orbit coupling.", "The remaining notes are on the crystal's structure and ground state.", "The gap in r²SCAN+rVV10 is typically 20 to 30% too narrow, by our tests."], "caution": "Some of these results are doubtful; see the notes after them.", "structure": {"cell": {"a": 6.673, "b": 10.693, "c": 11.352}, "sites": [["Ba", "4c", 0.25, 0.25, 0.1979], ["Sn", "8e", 0.2463, 0.5597, 0.4716], ["S", "4d", 0.25, 0.75, 0.3438], ["S", "8e", 0.0499, 0.5287, 0.6505], ["S", "8e", 0.0708, 0.1357, 0.4364]], "relaxed_in": "r²SCAN+rVV10", "starting_structure": "a measured one from the Crystallography Open Database"}, "values": {"conductivity_W_per_m_K": 0.93, "conductivity_by_axis_W_per_m_K": {"a": 1.4, "b": 0.92, "c": 0.5}, "isotopically_pure_conductivity_W_per_m_K": 0.94, "conductivity_in_100_nm_grains_W_per_m_K": 0.8, "conductivity_by_axis_within_one_100_nm_grain_W_per_m_K": {"a": 1.2, "b": 0.75, "c": 0.43}, "frequency_below_which_heat_is_carried_in_100_nm_grains_cm-1": {"50%": 38, "90%": 141}, "percent_of_heat_by_the_lowest_three_branches_in_100_nm_grains": 55, "lattice_thermal_diffusivity_mm2_per_s": 0.58, "isochoric_heat_capacity_MJ_per_m3_K": 1.6, "heat_carriers": {"median_free_path_nm": 12, "median_speed_km_per_s": 2.0, "median_lifetime_ps": 5.9, "percent_of_heat_capacity_that_carries_half_the_heat": 0.73}, "heat_carriers_along_the_best_direction": {"median_speed_km_per_s": 1.6, "median_lifetime_ps": 4.3, "percent_of_heat_capacity_that_carries_half_the_heat": 0.74}, "heat_carriers_along_the_worst_direction": {"median_speed_km_per_s": 1.5, "median_lifetime_ps": 8.8, "percent_of_heat_capacity_that_carries_half_the_heat": 0.17}, "frequency_below_which_heat_is_carried_cm-1": {"50%": 35, "90%": 135}, "percent_of_heat_by_frequency_cm-1": {"0 to 25": 31, "25 to 50": 42, "50 to 75": 11, "75 to 100": 3, "100 to 125": 2, "125 to 150": 3, "150 to 175": 2, "175 to 200": 1, "200 to 225": 1, "over 225": 4}, "percent_of_heat_by_branch": {"1": 20, "2": 24, "3": 18, "4": 9, "5": 3, "6": 2, "7 to 96": 25}, "modes_that_carry_the_most_heat": [{"branch": 3, "at": "q = (0, 1/5, 0)", "equivalent_wavevectors": 2, "frequency_cm-1": 24, "speed_km_per_s": 3.6, "lifetime_ps": 24, "percent_of_heat": 4.5}, {"branch": 3, "at": "q = (1/7, 0, 0)", "equivalent_wavevectors": 2, "frequency_cm-1": 34, "speed_km_per_s": 4.6, "lifetime_ps": 9.2, "percent_of_heat": 3.4}, {"branch": 3, "at": "q = (1/7, 0, 1/5)", "equivalent_wavevectors": 4, "frequency_cm-1": 36, "speed_km_per_s": 4.2, "lifetime_ps": 7.0, "percent_of_heat": 3.3}, {"branch": 2, "at": "q = (0, 1/5, 0)", "equivalent_wavevectors": 2, "frequency_cm-1": 16, "speed_km_per_s": 2.4, "lifetime_ps": 30, "percent_of_heat": 2.6}, {"branch": 4, "at": "q = (0, 1/5, 1/5)", "equivalent_wavevectors": 4, "frequency_cm-1": 32, "speed_km_per_s": 3.4, "lifetime_ps": 9.0, "percent_of_heat": 2.6}, {"branch": 2, "at": "q = (1/7, 0, 0)", "equivalent_wavevectors": 2, "frequency_cm-1": 19, "speed_km_per_s": 2.5, "lifetime_ps": 23, "percent_of_heat": 2.6}, {"branch": 2, "at": "q = (1/7, 1/5, 1/5)", "equivalent_wavevectors": 8, "frequency_cm-1": 27, "speed_km_per_s": 2.3, "lifetime_ps": 8.8, "percent_of_heat": 2.2}, {"branch": 2, "at": "q = (1/7, 0, 1/5)", "equivalent_wavevectors": 4, "frequency_cm-1": 22, "speed_km_per_s": 2.3, "lifetime_ps": 15, "percent_of_heat": 2.2}], "heat_capacity_weighted_anharmonic_linewidth_percent_of_frequency": 5.0, "cubic_forces_at_classical_thermal_displacements_percent_of_harmonic": 26, "four_phonon_percent_of_heat_carrying_phonons_scattering": 11, "tunnelling_percent_of_conductivity": 24}, "ground_state": {"method": "r²SCAN+rVV10", "program": "dft", "energy_above_hull_meV_per_atom": 6, "magnetic_order": "none"}, "notes_on_the_results": {"notes": ["The conductivity would be 10% higher without four-phonon scattering, and unchanged in the relaxation-time approximation.", "Our own correction for the longest sound waves, which phono3py's mesh samples poorly, gives 13% of the conductivity.", "The grains' walls are taken to scatter every phonon. The conductivity in grains includes 0.23 W/(m K) of tunnelling, which was calculated again with the walls' scattering added to the modes' widths. The values by axis within one grain include tunnelling.", "Tunnelling isn't calculated again for the mean values without four-phonon scattering and with one isotope of each element, but is held at 0.23 W/(m K).", "By the fitted force constants, the lowest optical mode at Γ is 28 cm⁻¹, moving the atoms mostly along a, with 52% of its kinetic energy on Sn, 31% on S (14% on S3 and 12% on S2) and 18% on Ba; and the lowest mode of the waves that double the cell, at q = (0, 0, 1/2), is 20 cm⁻¹, moving the atoms mostly along a, with 47% of its kinetic energy on Sn, 29% on S (13% on S3 and 12% on S2) and 23% on Ba. Under 40 cm⁻¹ the fit can be off by tens of cm⁻¹, and can hide a weak instability. A mode can be low because its atoms are heavy, so these shares needn't show which atom is held most loosely.", "At 600 K its phonons are strongly damped. Heat then also shifts their frequencies, which is left out, and can change the value by a third or more.", "A separate calculation of its harmonic spectrum, by frozen waves, found no imaginary mode at its own wavevectors."]}, "run_times": {"this_property": ["Drawing of randomly displaced supercells: 3 s on 4 vCPUs (AMD EPYC).", "r²SCAN+rVV10 single point, 50 runs: from 14 s (128 atoms, 1 k-point) to 1.9 min (160 atoms, 2×2×2 k-mesh) on 16 vCPUs (AMD EPYC), summing to 26 min.", "r²SCAN DFPT permittivity and Born charges with their ground state (32 atoms, 24 k-points, further k-points of its own for the field's response): 65 s on 16 vCPUs (AMD EPYC).", "phono3py and FourPhonon, phonon Boltzmann transport with three-phonon scattering and randomly sampled four-phonon processes, after a fit of force constants to given forces (32 atoms, 175 three-phonon q-points): 8.2 min on 16 vCPUs (AMD EPYC).", "Together these used 9.3 vCPU-hours."]}}